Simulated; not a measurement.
{"material": "amorphous SiO₂/largely crystalline HfO₂ with an oxide layer of 50% La and 50% Nb, at 10.9×10¹⁴ cations/cm²", "family": "thinner and thicker dipole layers between amorphous silica and largely crystalline hafnia", "design": {"dopant": "La", "codopant": "Nb", "share": 50, "cations": 12}, "added_cations_1e14_per_cm2": {"La": 5.44, "Nb": 5.44}, "method": "Learned potentials made this structure. NEP89 quenched the two films, and PET-MAD relaxed them, and then, with every mass set to 25 u, melted the middle of the stack at 5000 K, held it at 3200 K for 4.5 ps, cooled it to 1400 K in 9 ps and then to 100 K, and relaxed it. r²SCAN at 500 eV (PAW, Γ point, dipole correction) then relaxed it for up to 12 steps, towards 0.12 eV/Å. Atoms tagged 0 stayed where the potentials put them, and those tagged 2 moved as one body. The undoped stacks' and crystalline oxides' values were calculated beforehand in the DFT code, with the same PAW files. A threshold shift is the vacuum step of a blank, which is the same stack with a layer of HfO₂, less this stack's. The blank's layer has as many cations as this one. What HSE06 adds to the blank is taken from a blank with eight. No cell was tested for whether bonds still join the silica to the hafnia.", "check_against_measurements": "At this dose the method failed its check. With La, Al and Y, mean shifts from the blank were 0.37 V off, where predicting no shift gives 0.29, though the three came out in the measured order. From the stack with no layer, which wasn't the check's zero, they were 0.20 V off. The measured values were interpolated or scaled from other doses, and the other elements and quantities are unchecked at this one. Measured with La alone, in other stacks: −55 mV for each 10¹⁴/cm² (Suarez-Segovia et al., IEEE Electron Device Letters), and −0.35 V from a cap of unknown dose (Sato et al., VLSI Symposium 2008). No measured shift was compared for Nb.", "limits": "There is no silicon channel, gate metal or fixed charge, and the layer was put at the interface by hand. The potentials have no explicit long-range electrostatics. PET-MAD's energies favour large dipoles more than r²SCAN's do, so it probably exaggerates differences between layers. The slab's free faces can set its gap. The melt's height is fixed by an assumed volume for each oxide, which the added thickness mostly repeats.", "note": "This is one small glass. Its step scatters from glass to glass by 0.6 to 1.2 V, depending on the layer, so only the mean of many is a prediction. A state's shares are as the DFT code divides it among the atoms, and another division would give other shares.", "zero_of_the_shifts": "The blank only adds HfO₂ to HfO₂, which should shift nothing, yet its vacuum step lies 0.41 ± 0.05 V from that of the stack with no layer, for an unknown cause. So the zero of these shifts is unsure by about that much, and those from the blank were mostly more negative than the measured ones.", "threshold_shift_of_all_cells_V": {"mean": -0.447, "standard_error": 0.075, "cells": 128, "mean_from_the_stack_with_no_layer": -0.037}, "r2SCAN": {"vacuum_step_hafnia_less_silica_eV": -1.657, "slab_gap_eV": 3.169, "highest_filled_state_shares": {"O": 0.93, "Si": 0.0, "Hf": 0.06, "Nb": 0.01, "La": 0.0}, "lowest_empty_state_shares": {"O": 0.34, "Si": 0.01, "Hf": 0.03, "Nb": 0.59, "La": 0.03}, "threshold_shift_V": -0.057, "largest_force_left_eV_per_angstrom": 0.071, "dopants": {"La": {"effective_coordination_number": 5.42, "oxygen_bond_angstrom": 2.437, "share_of_its_oxygens_on_Si": 0.52, "share_of_its_oxygens_on_Hf": 0.48}, "Nb": {"effective_coordination_number": 4.83, "oxygen_bond_angstrom": 1.937, "share_of_its_oxygens_on_Si": 0.21, "share_of_its_oxygens_on_Hf": 0.72}}, "Si_O_Si_bridges": 40, "oxygens_on_one_Si": 17, "O_O_bonds": 0}, "structure_from_the_learned_potentials": {"cell_angstrom": [10.5, 10.5, 31.0], "elements": "O Si Si O O Si Si O O Si O O O O O O Si Si O O O O O Si O O O O O Si O O Si Si Si O O O O O Si O Si O O Si O Si O O O O O O Si Si Si O Si O Si O O O O O Si Si Si O O O O O O O Hf O O Hf Hf O Hf O Hf O O Hf O O O Hf O O Hf O Hf O O Hf O O O O Hf O O O Hf Hf O O O Hf O Hf O Hf O O O Hf O Hf O Hf O O O Hf O O Hf O O Hf O Hf O O O Hf O O O O O O O O Nb La O La O O Nb O O Nb O O O La O Nb O La Nb O O Nb La La O O O O O O", "tags": "011101101001001000001100111100000101100011010011010001100011010011011000122121121211212112122221111211222212211222212111211221121211122122112122111111111111111111111111111111111111", "positions_angstrom": [[3.617, 1.126, 7.28], [1.202, 3.426, 13.486], [3.364, 2.294, 11.484], [8.394, 0.485, 10.395], [2.63, 7.328, 5.454], [5.292, 6.552, 12.16], [8.338, 3.593, 16.422], [6.095, 4.151, 5.691], [6.523, 6.863, 13.193], [1.507, 3.139, 6.076], [9.418, 0.23, 5.908], [7.458, 9.266, 12.313], [2.141, 4.634, 5.838], [0.182, 6.115, 5.9], [6.252, 2.935, 10.028], [10.441, 2.784, 5.744], [6.279, 2.517, 5.881], [1.749, 6.162, 6.23], [7.219, 9.412, 6.759], [8.988, 1.961, 7.83], [3.414, 7.219, 15.341], [2.067, 2.91, 12.189], [2.459, 2.173, 5.18], [8.832, 9.543, 6.86], [3.853, 6.359, 12.852], [1.12, 7.916, 9.635], [10.126, 6.037, 11.022], [6.202, 1.073, 13.38], [9.32, 8.074, 6.464], [2.61, 7.685, 8.549], [4.846, 8.746, 6.22], [6.202, 2.205, 7.48], [6.778, 5.261, 6.681], [7.31, 8.263, 13.616], [9.443, 6.507, 6.836], [3.028, 1.822, 9.93], [5.802, 5.342, 11.22], [1.699, 2.822, 7.671], [9.465, 6.393, 8.467], [7.808, 2.2, 5.429], [8.674, 9.593, 11.249], [3.423, 8.982, 9.776], [3.26, 8.761, 5.997], [6.501, 8.811, 14.922], [5.09, 1.649, 5.164], [9.194, 1.832, 6.206], [3.71, 0.858, 12.214], [4.672, 0.881, 13.602], [9.324, 9.931, 8.359], [9.064, 8.292, 10.364], [3.969, 6.852, 8.863], [2.619, 8.9, 7.475], [6.53, 4.688, 8.181], [0.363, 1.002, 9.717], [6.062, 3.746, 11.414], [3.077, 2.262, 8.307], [6.088, 8.315, 7.127], [6.265, 6.781, 6.636], [10.117, 7.11, 9.831], [1.606, 2.655, 14.862], [3.602, 1.123, 5.65], [10.182, 3.247, 13.017], [8.343, 5.433, 6.336], [1.749, 6.509, 7.837], [4.025, 1.981, 14.675], [7.333, 3.606, 12.358], [5.746, 3.326, 8.558], [9.406, 0.874, 9.076], [4.736, 8.031, 9.714], [5.972, 8.356, 8.759], [3.092, 10.142, 5.147], [4.138, 3.494, 8.408], [4.04, 10.09, 14.401], [0.299, 7.941, 23.83], [0.348, 9.692, 25.784], [5.374, 10.338, 17.204], [1.714, 9.69, 24.31], [6.514, 9.953, 22.153], [10.054, 0.248, 21.21], [6.962, 2.684, 24.328], [10.169, 8.162, 21.678], [5.551, 0.938, 23.84], [0.385, 4.002, 18.739], [3.716, 9.913, 22.262], [9.554, 4.434, 25.42], [4.686, 7.878, 20.849], [8.406, 9.688, 25.85], [8.519, 4.659, 21.708], [7.038, 6.106, 22.271], [8.074, 4.433, 24.041], [4.874, 4.805, 18.374], [6.962, 6.184, 24.328], [3.149, 9.688, 25.844], [8.408, 6.188, 25.85], [1.713, 2.689, 24.307], [4.298, 2.768, 21.497], [2.913, 9.006, 20.695], [7.633, 2.124, 16.228], [8.619, 2.464, 22.032], [6.966, 9.686, 24.323], [6.438, 1.656, 20.613], [8.558, 0.246, 19.122], [5.592, 2.684, 25.8], [5.547, 4.433, 23.842], [1.712, 6.19, 24.309], [2.828, 7.941, 24.026], [7.319, 4.348, 20.159], [8.077, 7.936, 24.036], [9.552, 7.936, 25.42], [4.646, 6.669, 19.152], [0.204, 8.574, 19.7], [5.548, 7.929, 23.841], [8.407, 2.683, 25.853], [9.554, 0.937, 25.419], [5.593, 6.182, 25.8], [8.011, 0.46, 21.044], [0.297, 4.439, 23.828], [5.51, 3.51, 19.957], [1.797, 2.807, 22.22], [4.525, 5.165, 20.831], [0.35, 2.69, 25.785], [4.887, 0.848, 21.828], [4.598, 2.256, 18.485], [4.296, 4.438, 25.422], [5.592, 9.686, 25.791], [10.371, 9.059, 14.083], [2.035, 5.96, 22.13], [2.831, 0.938, 24.024], [8.572, 4.116, 14.92], [4.296, 7.937, 25.422], [1.442, 9.086, 22.014], [2.809, 7.482, 19.132], [0.073, 2.183, 21.487], [2.827, 4.442, 24.026], [0.348, 6.188, 25.786], [6.522, 7.866, 21.578], [0.302, 0.944, 23.828], [4.297, 0.936, 25.42], [2.144, 10.339, 19.241], [1.632, 5.037, 17.448], [8.079, 0.936, 24.033], [4.693, 8.716, 15.963], [3.15, 2.689, 25.836], [3.15, 6.191, 25.841], [4.484, 10.412, 19.906], [6.783, 7.01, 19.63], [1.449, 5.072, 13.741], [2.988, 9.825, 16.678], [4.59, 3.238, 11.888], [8.327, 8.816, 21.199], [8.012, 6.294, 18.299], [8.302, 1.874, 13.772], [7.506, 4.836, 17.201], [9.0, 5.325, 12.864], [10.125, 3.988, 20.645], [5.25, 7.844, 11.208], [0.122, 10.46, 19.106], [5.199, 7.537, 17.451], [1.279, 0.024, 14.359], [2.866, 4.441, 21.527], [9.997, 9.888, 12.198], [2.548, 1.712, 17.132], [8.432, 7.729, 17.321], [0.97, 7.421, 17.603], [9.791, 5.84, 18.698], [2.541, 0.851, 15.366], [9.65, 3.363, 17.347], [7.888, 10.288, 16.859], [2.239, 6.841, 13.907], [8.817, 7.685, 13.862], [9.03, 10.297, 14.868], [3.895, 0.522, 18.222], [3.468, 3.862, 16.841], [1.625, 10.013, 10.886], [9.613, 6.319, 21.666], [0.444, 1.917, 19.448], [10.446, 9.958, 17.375], [1.581, 8.178, 12.819], [2.202, 4.128, 19.858], [0.794, 7.548, 15.17]]}, "structure_after_r2SCAN": {"cell_angstrom": [10.5, 10.5, 31.0], "elements": "O Si Si O O Si Si O O Si O O O O O O Si Si O O O O O Si O O O O O Si O O Si Si Si O O O O O Si O Si O O Si O Si O O O O O O Si Si Si O Si O Si O O O O O Si Si Si O O O O O O O Hf O O Hf Hf O Hf O Hf O O Hf O O O Hf O O Hf O Hf O O Hf O O O O Hf O O O Hf Hf O O O Hf O Hf O Hf O O O Hf O Hf O Hf O O O Hf O O Hf O O Hf O Hf O O O Hf O O O O O O O O Nb La O La O O Nb O O Nb O O O La O Nb O La Nb O O Nb La La O O O O O O", "tags": "011101101001001000001100111100000101100011010011010001100011010011011000122121121211212112122221111211222212211222212111211221121211122122112122111111111111111111111111111111111111", "positions_angstrom": [[3.617, 1.126, 7.28], [1.256, 3.32, 13.357], [3.466, 2.241, 11.424], [8.394, 0.46, 10.382], [2.63, 7.328, 5.454], [5.328, 6.438, 12.077], [8.551, 3.377, 16.284], [6.095, 4.151, 5.691], [6.575, 6.732, 13.094], [1.507, 3.139, 6.076], [9.418, 0.23, 5.908], [7.474, 9.166, 12.212], [2.141, 4.634, 5.838], [0.182, 6.115, 5.9], [6.296, 2.864, 9.987], [10.441, 2.784, 5.744], [6.279, 2.517, 5.881], [1.749, 6.162, 6.23], [7.219, 9.412, 6.759], [8.988, 1.961, 7.83], [3.43, 7.136, 15.234], [2.168, 2.87, 12.084], [2.459, 2.173, 5.18], [8.832, 9.543, 6.86], [3.913, 6.178, 12.799], [1.138, 7.928, 9.609], [10.236, 6.017, 10.99], [6.299, 0.952, 13.246], [9.32, 8.074, 6.464], [2.61, 7.685, 8.549], [4.846, 8.746, 6.22], [6.202, 2.205, 7.48], [6.778, 5.261, 6.681], [7.363, 8.135, 13.485], [9.443, 6.507, 6.836], [3.078, 1.772, 9.893], [5.836, 5.261, 11.102], [1.699, 2.822, 7.671], [9.465, 6.393, 8.467], [7.808, 2.2, 5.429], [8.688, 9.538, 11.174], [3.437, 8.988, 9.769], [3.26, 8.761, 5.997], [6.581, 8.704, 14.784], [5.09, 1.649, 5.164], [9.194, 1.832, 6.206], [3.785, 0.787, 12.113], [4.775, 0.77, 13.476], [9.324, 9.931, 8.359], [9.077, 8.242, 10.305], [3.969, 6.852, 8.863], [2.619, 8.9, 7.475], [6.53, 4.688, 8.181], [0.359, 1.009, 9.714], [6.134, 3.683, 11.366], [3.077, 2.262, 8.307], [6.088, 8.315, 7.127], [6.265, 6.781, 6.636], [10.161, 7.09, 9.806], [1.688, 2.53, 14.71], [3.602, 1.123, 5.65], [10.269, 3.083, 12.819], [8.343, 5.433, 6.336], [1.749, 6.509, 7.837], [4.13, 1.869, 14.555], [7.401, 3.56, 12.312], [5.746, 3.326, 8.558], [9.405, 0.877, 9.066], [4.736, 8.028, 9.706], [5.972, 8.356, 8.759], [3.092, 10.142, 5.147], [4.138, 3.494, 8.408], [4.115, 9.977, 14.239], [0.6, 7.859, 23.56], [0.648, 9.61, 25.515], [5.511, 10.216, 16.993], [2.014, 9.608, 24.04], [6.767, 9.861, 21.892], [10.27, 0.128, 21.002], [7.263, 2.601, 24.059], [10.4, 8.094, 21.446], [5.852, 0.856, 23.57], [0.625, 3.842, 18.521], [3.984, 9.818, 22.03], [9.855, 4.352, 25.151], [4.914, 7.768, 20.614], [8.707, 9.606, 25.58], [8.8, 4.576, 21.444], [7.33, 6.021, 22.009], [8.374, 4.351, 23.772], [5.116, 4.712, 18.111], [7.263, 6.102, 24.058], [3.45, 9.606, 25.575], [8.709, 6.106, 25.58], [2.014, 2.607, 24.038], [4.575, 2.682, 21.227], [3.168, 8.907, 20.471], [7.805, 1.934, 16.093], [8.847, 2.395, 21.791], [7.266, 9.603, 24.054], [6.698, 1.57, 20.345], [8.8, 0.147, 18.888], [5.893, 2.602, 25.531], [5.848, 4.351, 23.572], [2.013, 6.108, 24.04], [3.129, 7.859, 23.756], [7.6, 4.286, 19.881], [8.378, 7.853, 23.767], [9.853, 7.854, 25.15], [4.857, 6.565, 18.921], [0.427, 8.464, 19.472], [5.849, 7.847, 23.572], [8.708, 2.601, 25.584], [9.855, 0.855, 25.149], [5.894, 6.1, 25.531], [8.244, 0.365, 20.801], [0.598, 4.357, 23.559], [5.776, 3.412, 19.673], [2.075, 2.7, 21.956], [4.807, 5.061, 20.568], [0.65, 2.608, 25.516], [5.14, 0.754, 21.569], [4.828, 2.154, 18.239], [4.596, 4.356, 25.153], [5.893, 9.604, 25.521], [10.443, 8.932, 13.963], [2.349, 5.872, 21.858], [3.132, 0.856, 23.754], [8.796, 3.909, 14.789], [4.596, 7.855, 25.153], [1.689, 9.031, 21.766], [3.028, 7.393, 18.899], [0.325, 2.061, 21.295], [3.128, 4.36, 23.756], [0.649, 6.106, 25.517], [6.754, 7.764, 21.322], [0.602, 0.861, 23.558], [4.598, 0.854, 25.151], [2.364, 10.26, 19.061], [1.83, 4.89, 17.206], [8.38, 0.854, 23.764], [4.771, 8.606, 15.798], [3.451, 2.607, 25.567], [3.451, 6.109, 25.572], [4.722, 10.321, 19.678], [6.989, 6.906, 19.393], [1.443, 4.962, 13.62], [3.108, 9.743, 16.526], [4.689, 3.157, 11.891], [8.557, 8.703, 20.911], [8.215, 6.093, 18.113], [8.434, 1.721, 13.612], [7.717, 4.62, 17.035], [9.105, 5.213, 12.784], [10.431, 3.875, 20.453], [5.226, 7.774, 11.198], [0.343, 10.344, 18.878], [5.397, 7.421, 17.218], [1.368, -0.096, 14.193], [3.144, 4.333, 21.253], [10.009, 9.832, 12.126], [2.684, 1.635, 16.968], [8.622, 7.526, 17.12], [1.162, 7.24, 17.418], [10.004, 5.653, 18.491], [2.617, 0.753, 15.208], [9.871, 3.135, 17.185], [7.992, 10.084, 16.714], [2.28, 6.719, 13.783], [8.877, 7.577, 13.715], [9.124, 10.156, 14.751], [4.057, 0.438, 18.014], [3.699, 3.758, 16.585], [1.653, 10.04, 10.861], [9.907, 6.241, 21.414], [0.68, 1.788, 19.266], [10.693, 9.841, 17.154], [1.652, 8.065, 12.698], [2.491, 3.994, 19.582], [0.83, 7.403, 15.026]]}, "run_times": ["melt and quench of 2 cells with the learned potential PET-MAD, 64 runs (180 atoms): 2,250 to 5,180 s each on 4 vCPUs (AMD EPYC, Intel Xeon).", "r²SCAN relaxation, 128 runs (180 atoms): 137 to 967 s each on 16 vCPUs (AMD EPYC, Intel Xeon).", "HSE06 single point, 4 runs (180 atoms): 591 to 1,078 s each on 16 vCPUs (AMD EPYC, Intel Xeon)."]}